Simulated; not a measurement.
{"formula": "Ca2ZnO3", "space_group": "Cmc2_1", "property": "Seebeck coefficient against doping and temperature", "of": {"carriers": "electrons"}, "method": {"name": "Boltzmann equation at a constant relaxation time, on HSE06's bands with spin–orbit coupling, as our own script fitted them to its levels and r²SCAN's", "program": "The DFT code and BoltzTraP2 26.3.1", "known_error": "In our only tests with gaps over 1 eV in r²SCAN, on three oxides and TiCoSb, whose gaps reach 2.2 eV, it fell short of all 14 measured coefficients, typically by a third."}, "notes": ["BoltzTraP2 interpolated the bands from 369 k-points that symmetry leaves distinct, and misses further points near the edges by about 4 meV.", "Each mass is that of one parabolic band with as many electrons and the same conductivity or Seebeck coefficient.", "The values without an axis are for grains of all orientations side by side.", "While one sign of carrier conducts, the coefficient depends on how the relaxation time changes with energy, and not on its length. The second set of values has scattering in proportion to the density of states, which in doped crystals missed measurements by more, nearly always falling short, and sometimes had the wrong sign.", "The highest power factor is sought among the dopings of 10¹⁷ to 10²¹ per cm³ that give the coefficient the carriers' own sign, and leave the Fermi level within 0.5 eV of the gap.", "Doping only moves the Fermi level in the static crystal's bands, which is crude at 10²¹ per cm³. Phonon drag and polarons are left out, and whether the crystal can be so doped or so heated isn't calculated.", "The remaining notes are on the crystal's structure and ground state.", "The gap in r²SCAN is typically 20 to 30% too narrow, by our tests."], "caution": "Some of these results are doubtful; see the notes after them.", "structure": {"cell": {"a": 11.246, "b": 6.483, "c": 4.83}, "sites": [["Ca", "8b", 0.1601, 0.1772, 0], ["Zn", "4a", 0, 0.3382, 0.4701], ["O", "4a", 0, 0.3683, 0.051], ["O", "8b", 0.1536, 0.1766, 0.5095]], "relaxed_in": "r²SCAN", "starting_structure": "a calculated one from the Alexandria database"}, "values": {"net_doping_per_cm3": [1e+18, 1e+19, 1e+20, 1e+21], "seebeck_coefficient_microvolt_per_K": {"300 K": [-381, -193, -58, null], "600 K": [-471, -277, -108, null], "900 K": [-525, -328, -148, null]}, "seebeck_coefficient_with_scattering_by_density_of_states_microvolt_per_K": {"300 K": [-332, -151, -37, null], "600 K": [-423, -231, -74, null], "900 K": [-475, -280, -107, null]}, "seebeck_coefficient_by_axis_microvolt_per_K": {"a": {"300 K": [-382, -193, -58, null], "600 K": [-472, -277, -109, null], "900 K": [-526, -329, -149, null]}, "b": {"300 K": [-381, -193, -58, null], "600 K": [-472, -277, -109, null], "900 K": [-525, -329, -149, null]}, "c": {"300 K": [-381, -192, -58, null], "600 K": [-470, -276, -107, null], "900 K": [-524, -327, -147, null]}}, "conductivity_over_relaxation_time_1e18_per_ohm_m_s": {"300 K": [0.067, 0.66, 6.3, null], "600 K": [0.065, 0.65, 6.3, null], "900 K": [0.064, 0.63, 6.2, null]}, "conductivity_over_relaxation_time_by_axis_1e18_per_ohm_m_s": {"a": {"300 K": [0.071, 0.71, 6.8, null], "600 K": [0.07, 0.69, 6.7, null], "900 K": [0.068, 0.68, 6.6, null]}, "b": {"300 K": [0.07, 0.69, 6.7, null], "600 K": [0.068, 0.68, 6.6, null], "900 K": [0.067, 0.67, 6.5, null]}, "c": {"300 K": [0.059, 0.59, 5.6, null], "600 K": [0.057, 0.57, 5.5, null], "900 K": [0.056, 0.55, 5.3, null]}}, "fermi_level_above_the_conduction_band_bottom_eV": {"300 K": [-0.05, 0.02, 0.18, null], "600 K": [-0.15, -0.03, 0.17, null], "900 K": [-0.28, -0.09, 0.15, null]}, "conductivity_mass_in_electron_masses": {"300 K": [0.42, 0.43, 0.44, null], "600 K": [0.43, 0.43, 0.45, null], "900 K": [0.44, 0.45, 0.46, null]}, "seebeck_mass_in_electron_masses": {"300 K": [0.42, 0.42, 0.42, null], "600 K": [0.42, 0.42, 0.43, null], "900 K": [0.43, 0.43, 0.43, null]}, "highest_power_factor_over_relaxation_time_1e10_W_per_m_K2_s": {"300 K": 2.7, "600 K": 7.5, "900 K": 14}, "doping_at_that_power_factor_per_cm3": {"300 K": 2e+19, "600 K": 7e+19, "900 K": 1e+20}, "seebeck_coefficient_at_that_power_factor_microvolt_per_K": {"300 K": -130, "600 K": -132, "900 K": -133}, "gap_of_these_bands_eV": 4.07}, "ground_state": {"method": "r²SCAN", "program": "dft", "energy_above_hull_meV_per_atom": 100, "magnetic_order": "none"}, "notes_on_the_results": {"notes": ["The bands are r²SCAN's, corrected by a fit to HSE06's own levels at 41 k-points. Near the edges the fit misses a point that is left out of it by about 8 meV, on average.", "The bands have a gap of 4.07 eV, against a gap of 2.97 eV in r²SCAN with spin–orbit coupling.", "Within 0.3 eV of their bottom, the conduction bands have minima at Γ (one valley).", "A null Seebeck coefficient at one doping is where the Fermi level would lie over 0.5 eV beyond the gap, which wasn't calculated."]}, "run_times": {"this_property": ["r²SCAN+SOC single point with band energies, 6 runs (12 atoms, 48 k-points): from 8 s (bands at 11 k-points) to 34 s (bands at 111 k-points) on 16 vCPUs (AMD EPYC), summing to 2.4 min.", "r²SCAN+SOC single point with band energies (12 atoms, 48 k-points, bands at 4 k-points): 27 s on 4 vCPUs (AMD EPYC).", "Gaussian-process model of a hybrid's correction to the bands, 3 runs: 3 to 6 s each on 4 vCPUs (AMD EPYC), summing to 12 s.", "HSE06+SOC single point with band energies, 2 runs (12 atoms, 32 k-points, light settings): 87 s (bands at 12 k-points) and 2.1 min (bands at 18 k-points) on 16 vCPUs (AMD EPYC).", "BoltzTraP2, band interpolation and Boltzmann transport (12 atoms, 20 bands, 369 irreducible k-points): 29 s on 4 vCPUs (AMD EPYC).", "BoltzTraP2, band interpolation and search for valleys (12 atoms, 20 bands, 369 irreducible k-points): 16 s on 4 vCPUs (AMD EPYC).", "Together these used 1.7 vCPU-hours."]}}